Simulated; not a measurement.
{"formula": "Cu3VS4", "space_group": "P-43m", "property": "relaxed structure and ground state", "method": {"name": "rev-vdW-DF2", "program": "VASP 6.6.1", "in_general": "The crystal is relaxed with density functional theory in VASP, a plane-wave PAW code, using rev-vdW-DF2, a nonlocal van der Waals functional, with spin. DFT starts from a learned potential's guess (PET-MAD or PET-OMat) where that lies near the starting structure, and from the starting structure too where the guess goes far. A few collinear magnetic orders are tried wherever a moment survives, and the relaxation keeps the starting symmetry unless such an order lowers it. All this is at 0 K, for perfectly ordered crystals, without zero-point energy, spin–orbit coupling or a Hubbard U. VASP gives the energies, forces and stresses, and our own optimiser moves the atoms and the cell, with the stress corrected for the finite cutoff."}, "structure": {"cell": {"a": 5.368}, "sites": [["Cu", "3c", 0, 0.5, 0.5], ["V", "1b", 0.5, 0.5, 0.5], ["S", "4e", 0.2611, 0.2611, 0.2611]], "relaxed_in": "rev-vdW-DF2", "starting_structure": "a measured one from the Crystallography Open Database", "before_relaxation": {"space_group": "P-43m", "cell": {"a": 5.391}, "sites": [["Cu", "3c", 0, 0.5, 0.5], ["V", "1b", 0.5, 0.5, 0.5], ["S", "4e", 0.2628, 0.2628, 0.2628]]}}, "values": {"volume_Å3_per_atom": 19.34, "density_g_per_cm3": 3.97, "formation_energy_eV_per_atom": -0.626, "band_gap_eV": 1.03, "least_direct_gap_eV": 1.37, "magnetic_order": "none"}, "measured": ["Measured at an unlisted temperature: a = 5.391 Å (Trojer, American Mineralogist 51, 890, 1966; COD 9000142). The relaxed volume is 1.3% smaller. In the measured cell, the relaxed fractional coordinates put every atom within 0.02 Å of its measured place."], "notes_on_the_results": {"notes": ["Relaxed Cu₃VS₄: space group P-43m, 8 atoms in the primitive cell, 19.34 Å³ per atom, 3.97 g/cm³", "Neighbours: Cu has 4 S at 2.29 Å and 2 V at 2.68 Å [CuS₄ tetrahedron, angles 105 to 112°]. V has 4 S at 2.22 Å and 6 Cu at 2.68 Å [VS₄ tetrahedron]. S has 1 V at 2.22 Å and 3 Cu at 2.29 Å. The shortest Cu–Cu distance is 3.80 Å.", "Formation energy: −0.626 eV per atom, from fcc Cu (space group Fm-3m), bcc V (space group Im-3m) and orthorhombic S₈ (space group Fddd).", "Magnetism: no moments survive from a start with parallel spins.", "Band gap (rev-vdW-DF2): 1.03 eV, indirect, from R to X. The least direct gap is 1.37 eV, at a point near k = (0.5, 0.5, 0.2). Here k is in the reciprocal axes of the conventional cell."]}, "run_times": {"this_calculation": ["VASP, rev-vdW-DF2 single point, 2 runs (8 atoms): 22 s (32 k-points, spin-polarised, light settings) and 42 s (128 k-points) on 16 vCPUs (AMD EPYC).", "The learned potential PET-OMat, finite-difference Hessian to precondition DFT's relaxation (8 atoms): 10 s on 4 vCPUs (AMD EPYC).", "VASP, rev-vdW-DF2 relaxation (8 atoms, 32 k-points, 3 steps): 49 s on 16 vCPUs (AMD EPYC).", "VASP, rev-vdW-DF2 single point with band energies (8 atoms, 54 k-points, bands at 70 k-points): 81 s on 16 vCPUs (AMD EPYC).", "Together these used 52 vCPU-minutes."]}}